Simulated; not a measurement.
{"formula": "Mg3Ru2CuSn3", "space_group": "P-62m", "property": "Bader charges", "method": {"name": "r²SCAN, with Bader's analysis of the density", "program": "our DFT code", "known_error": "In our tests on over 100 crystals, our DFT code's and VASP's mean charges of an element differed by 0.01 e in the median, and by about 0.3 e at most, in perchlorates, where our DFT code's match a calculation with all the electrons."}, "notes": ["A Bader charge is not an oxidation state: in a salt it's usually smaller, and in an alloy it also counts how the atoms share the space.", "Our own script averages the atoms' charges, and gives any maximum of the density on a bond between two like atoms of a non-metal or metalloid to those atoms.", "Electrons between the atoms, as in an electride, count as an atom's unless the density has a maximum there.", "The values leave out spin–orbit coupling."], "values": {"mean_charges_e": {"Mg": 1.57, "Ru": -1.21, "Cu": -1.55, "Sn": -0.25}, "mean_basin_volumes_Å3": {"Mg": 5.8, "Ru": 23.0, "Cu": 22.9, "Sn": 23.5}}, "structure": {"cell": {"a": 7.394, "c": 3.31}, "sites": [["Mg", "3f", 0.2708, 0, 0], ["Ru", "2c", "1/3", "2/3", 0], ["Cu", "1b", 0, 0, 0.5], ["Sn", "3g", 0.6191, 0, 0.5]], "relaxed_in": "r²SCAN", "starting_structure": "a calculated one from the Alexandria database"}, "ground_state": {"method": "r²SCAN", "program": "our DFT code", "energy_above_hull_meV_per_atom": 93, "magnetic_order": "none"}, "run_times": {"this_property": ["Our DFT code, r²SCAN single point with Bader charges (9 atoms, 735 k-points): 36 s on 4 vCPUs (AMD EPYC)."]}}